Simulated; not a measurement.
{"formula": "Na3BiO3", "space_group": "I-43m", "property": "electric field gradients and quadrupole couplings", "method": {"name": "r²SCAN", "program": "dft", "known_error": "In our tests on 74 crystals, 83 quadrupole couplings of various elements lay typically 10% from the measured ones, and within 25% four times in five, though small ones can be far off."}, "notes": ["The gradients are for atoms at rest. Vzz is the tensor's principal value of largest size. A coupling is the size of eQVzz/h, for the isotope's tabulated quadrupole moment Q (Stone, IAEA, INDC(NDS)-0833, 2021, and for Bi arXiv:2503.19488). The gradients are calculated with harder PAW data than usual, which can change the gradients at elements other than Bi by about a tenth.", "Spin–orbit coupling is left out, which can move the gradients at and beside Bi. In our tests it moved some heavy elements' by next to nothing, and Bi's in Bi₂Se₃ by over half.", "The remaining notes are on the crystal's structure and ground state.", "With spin–orbit coupling a gap in r²SCAN is usually too narrow, so it needn't be nearer the real one than the gap without."], "caution": "The crystal's structure or ground state is in some doubt; see the notes after the results.", "structure": {"cell": {"a": 9.606}, "sites": [["Na", "24g", 0.1229, 0.1229, 0.4021], ["Bi", "8c", 0.3575, 0.3575, 0.3575], ["O", "24g", 0.1289, 0.1289, 0.6436]], "relaxed_in": "r²SCAN", "starting_structure": "a calculated one from the Materials Project"}, "values": {"sites": {"Na": {"Vzz_1e21_V_per_m2": 1.15, "asymmetry": 0.35, "isotope": "23Na", "quadrupole_coupling_size_MHz": 2.88, "highest_NQR_line_MHz": 1.47}, "Bi": {"Vzz_1e21_V_per_m2": -45.0, "asymmetry": 0.0, "Vzz_axis": "along ⟨111⟩", "isotope": "209Bi", "quadrupole_coupling_size_MHz": 459, "highest_NQR_line_MHz": 76.5}, "O": {"Vzz_1e21_V_per_m2": 7.94, "asymmetry": 0.03, "isotope": "17O", "quadrupole_coupling_size_MHz": 4.91, "highest_NQR_line_MHz": 1.47}}}, "ground_state": {"method": "r²SCAN", "program": "dft", "energy_above_hull_meV_per_atom": 0, "magnetic_order": "none"}, "notes_on_the_results": {"notes": ["Among the atoms of Bi, Vzz lies along 4 different directions.", "By Löwdin's projections, Bi's p orbital along the axis of Vzz holds 0.88 electrons, and the two across it 0.62 each on average. These counts move charge from anions to cations, so they compare only between sites with like neighbours, and to about 0.03 electron. In our tests such counts followed large changes of a gradient, but not always those of about 10%.", "The remaining notes are on the crystal's structure and ground state.", "Learned potentials relaxed some other structures of this formula and put them higher, and DFT didn't calculate them, so one may still be lower.", "Without spin–orbit coupling, a wide gap in r²SCAN of an oxide of Bi is typically within about 10% of the measured edge of absorption."]}, "run_times": {"this_property": ["r²SCAN single point with electric field gradients (28 atoms, 5×5×5 k-mesh, 800 eV cutoff): 60 s on 4 vCPUs (AMD EPYC).", "r²SCAN single point (28 atoms, 5×5×5 k-mesh): 31 s on 4 vCPUs (AMD EPYC).", "Together these used 6.1 vCPU-minutes."]}}